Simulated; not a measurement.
{"formula": "Dy3GaO6", "space_group": "Cmc2_1", "property": "Raman spectrum", "method": {"name": "harmonic modes at Γ, from force constants, Born charges and Raman tensors by perturbation theory in r²SCAN, with Placzek's formula for a powder's areas at 532 nm and 300 K, off resonance", "program": "Our DFT code, with our own scripts for the modes, their symmetries and their areas", "known_error": "In our tests on 40 insulators, half of 110 measured Raman lines were met within 1.4%, and nine in ten within 7%; the line of largest area was the one that is measured strongest in 8 of 10 crystals (whose spectra we took from memory), and no efficiency was set against a measured one."}, "notes": ["Strongest means of largest area. Widths aren't calculated, and a narrow line may stand taller.", "Only a few kinds of bond are examined in naming a mode's motion, so it may also stretch others.", "Our tests of these vibrations against measurement had no crystal with a partly filled 4f shell in the core.", "The remaining notes are on the crystal's structure and ground state.", "Dy is calculated as trivalent, with its 4f electrons held in the core, so their moment and levels are left out. Its PAW file is pslibrary's, regenerated with an added f projector that was set by agreement with VASP.", "The gap in r²SCAN is usually too narrow, but the 4f levels that are left out, above all Pr's and Tb's, can really lie inside a wide gap, and make the real one narrower still."], "values": {"lines_allowed_by_symmetry": 57, "strongest_line_cm-1": 649, "strongest_line_percent_of_area": 16, "strongest_line_efficiency_1e-9_per_cm_per_sr": 43, "total_efficiency_1e-9_per_cm_per_sr": 270, "lines": [{"frequency_cm-1": 75, "symmetry": "A2", "area_percent_of_strongest": 2, "kinetic_energy_and_motion": "Dy 81%"}, {"frequency_cm-1": 100, "symmetry": "B1", "area_percent_of_strongest": 4, "kinetic_energy_and_motion": "Dy 95%"}, {"frequency_cm-1": 109, "symmetry": "B1", "area_percent_of_strongest": "<1", "kinetic_energy_and_motion": "Dy 93%"}, {"frequency_cm-1": 114, "symmetry": "B2", "area_percent_of_strongest": 7, "kinetic_energy_and_motion": "Dy 95%"}, {"frequency_cm-1": 115, "symmetry": "A1", "area_percent_of_strongest": 9, "kinetic_energy_and_motion": "Dy 92%"}, {"frequency_cm-1": 117, "symmetry": "A2", "area_percent_of_strongest": "<1", "kinetic_energy_and_motion": "Dy 95%"}, {"frequency_cm-1": 126, "symmetry": "A1", "area_percent_of_strongest": 19, "kinetic_energy_and_motion": "Dy 59%, Ga 35%"}, {"frequency_cm-1": 130, "symmetry": "A1", "area_percent_of_strongest": 5, "kinetic_energy_and_motion": "Dy 95%"}, {"frequency_cm-1": 133, "symmetry": "A2", "area_percent_of_strongest": 1, "kinetic_energy_and_motion": "Dy 90%"}, {"frequency_cm-1": 135, "symmetry": "B2", "area_percent_of_strongest": "<1", "kinetic_energy_and_motion": "Dy 94%"}, {"frequency_cm-1": 142, "symmetry": "A2", "area_percent_of_strongest": 7, "kinetic_energy_and_motion": "Dy 77%, Ga 16%"}, {"frequency_cm-1": 161, "symmetry": "B2", "area_percent_of_strongest": 2, "kinetic_energy_and_motion": "Dy 54%, Ga 34%"}, {"frequency_cm-1": 163, "symmetry": "B1", "area_percent_of_strongest": 5, "kinetic_energy_and_motion": "Ga 43%, Dy 38%, O 19%; shifts GaO₄ groups"}, {"frequency_cm-1": 174, "symmetry": "A1", "area_percent_of_strongest": 18, "kinetic_energy_and_motion": "O 56%, Ga 26%, Dy 18%; shifts GaO₄ groups"}, {"frequency_cm-1": 174, "symmetry": "A2", "area_percent_of_strongest": "<1", "kinetic_energy_and_motion": "Dy 41%, Ga 40%, O 20%"}, {"frequency_cm-1": 183, "symmetry": "B2", "area_percent_of_strongest": 4, "kinetic_energy_and_motion": "Dy 86%"}, {"frequency_cm-1": 188, "symmetry": "B2", "area_percent_of_strongest": 3, "kinetic_energy_and_motion": "Ga 55%, Dy 33%; shifts GaO₄ groups"}, {"frequency_cm-1": 197, "symmetry": "A1", "area_percent_of_strongest": 9, "kinetic_energy_and_motion": "Dy 52%, Ga 31%, O 17%"}, {"frequency_cm-1": 216, "symmetry": "B1", "area_percent_of_strongest": "<1", "kinetic_energy_and_motion": "Dy 82%"}, {"frequency_cm-1": 225, "symmetry": "A1", "area_percent_of_strongest": 6, "kinetic_energy_and_motion": "Dy 80%"}, {"frequency_cm-1": 243, "symmetry": "B2", "area_percent_of_strongest": "<1", "kinetic_energy_and_motion": "Dy 49%, Ga 32%, O 18%"}, {"frequency_cm-1": 247, "symmetry": "A1", "area_percent_of_strongest": 17, "kinetic_energy_and_motion": "O 60%, Ga 28%; stretches Dy–O"}, {"frequency_cm-1": 248, "symmetry": "A2", "area_percent_of_strongest": 28, "kinetic_energy_and_motion": "O 93%; turns GaO₄ groups"}, {"frequency_cm-1": 254, "symmetry": "B1", "area_percent_of_strongest": 2, "kinetic_energy_and_motion": "O 98%; turns GaO₄ groups"}, {"frequency_cm-1": 302, "symmetry": "A2", "area_percent_of_strongest": 1, "kinetic_energy_and_motion": "O 93%; turns GaO₄ groups"}, {"frequency_cm-1": 310, "symmetry": "A1", "area_percent_of_strongest": 3, "kinetic_energy_and_motion": "O 89%; stretches Dy–O"}, {"frequency_cm-1": 314, "symmetry": "B1", "area_percent_of_strongest": 2, "kinetic_energy_and_motion": "O 83%; stretches Dy–O"}, {"frequency_cm-1": 319, "symmetry": "B2", "area_percent_of_strongest": 1, "kinetic_energy_and_motion": "O 83%; bends GaO₄ groups"}, {"frequency_cm-1": 344, "symmetry": "B1", "area_percent_of_strongest": 15, "kinetic_energy_and_motion": "O 95%; stretches Dy–O"}, {"frequency_cm-1": 353, "symmetry": "B2", "area_percent_of_strongest": 27, "kinetic_energy_and_motion": "O 95%; bends GaO₄ groups"}, {"frequency_cm-1": 360, "symmetry": "A1", "area_percent_of_strongest": 6, "kinetic_energy_and_motion": "O 87%; stretches Dy–O"}, {"frequency_cm-1": 361, "symmetry": "A2", "area_percent_of_strongest": 1, "kinetic_energy_and_motion": "O 96%; bends GaO₄ groups"}, {"frequency_cm-1": 361, "symmetry": "B2", "area_percent_of_strongest": 3, "kinetic_energy_and_motion": "O 99%; turns GaO₄ groups"}, {"frequency_cm-1": 362, "symmetry": "B1", "area_percent_of_strongest": 23, "kinetic_energy_and_motion": "O 98%; stretches Dy–O"}, {"frequency_cm-1": 365, "symmetry": "A1", "area_percent_of_strongest": 46, "kinetic_energy_and_motion": "O 98%; stretches Dy–O"}, {"frequency_cm-1": 375, "symmetry": "B1", "area_percent_of_strongest": 6, "kinetic_energy_and_motion": "O 98%; turns GaO₄ groups"}, {"frequency_cm-1": 383, "symmetry": "A2", "area_percent_of_strongest": "<1", "kinetic_energy_and_motion": "O 97%; stretches Dy–O"}, {"frequency_cm-1": 394, "symmetry": "A2", "area_percent_of_strongest": 13, "kinetic_energy_and_motion": "O 95%; stretches Dy–O"}, {"frequency_cm-1": 407, "symmetry": "A1", "area_percent_of_strongest": 19, "kinetic_energy_and_motion": "O 84%, Ga 16%; bends GaO₄ groups"}, {"frequency_cm-1": 423, "symmetry": "A1", "area_percent_of_strongest": 14, "kinetic_energy_and_motion": "O 98%; stretches Dy–O"}, {"frequency_cm-1": 433, "symmetry": "A2", "area_percent_of_strongest": 1, "kinetic_energy_and_motion": "O 98%; stretches Dy–O"}, {"frequency_cm-1": 433, "symmetry": "B1", "area_percent_of_strongest": 44, "kinetic_energy_and_motion": "O 97%; stretches Dy–O"}, {"frequency_cm-1": 437, "symmetry": "B2", "area_percent_of_strongest": 8, "kinetic_energy_and_motion": "O 88%; bends GaO₄ groups"}, {"frequency_cm-1": 458, "symmetry": "B2", "area_percent_of_strongest": 39, "kinetic_energy_and_motion": "O 96%; stretches Dy–O"}, {"frequency_cm-1": 495, "symmetry": "B1", "area_percent_of_strongest": "<1", "kinetic_energy_and_motion": "O 91%; stretches Dy–O"}, {"frequency_cm-1": 529, "symmetry": "B2", "area_percent_of_strongest": "<1", "kinetic_energy_and_motion": "O 96%; stretches Dy–O"}, {"frequency_cm-1": 559, "symmetry": "A1", "area_percent_of_strongest": 7, "kinetic_energy_and_motion": "O 92%; stretches Ga–O antisymmetrically"}, {"frequency_cm-1": 570, "symmetry": "B2", "area_percent_of_strongest": "<1", "kinetic_energy_and_motion": "O 90%; stretches Ga–O antisymmetrically"}, {"frequency_cm-1": 571, "symmetry": "A2", "area_percent_of_strongest": 57, "kinetic_energy_and_motion": "O 93%"}, {"frequency_cm-1": 585, "symmetry": "A1", "area_percent_of_strongest": 4, "kinetic_energy_and_motion": "O 91%; stretches Dy–O"}, {"frequency_cm-1": 593, "symmetry": "B2", "area_percent_of_strongest": 4, "kinetic_energy_and_motion": "O 92%; stretches Dy–O"}, {"frequency_cm-1": 596, "symmetry": "B1", "area_percent_of_strongest": 2, "kinetic_energy_and_motion": "O 95%; stretches Ga–O antisymmetrically"}, {"frequency_cm-1": 618, "symmetry": "A2", "area_percent_of_strongest": "<1", "kinetic_energy_and_motion": "O 93%; stretches Dy–O"}, {"frequency_cm-1": 623, "symmetry": "A1", "area_percent_of_strongest": 18, "kinetic_energy_and_motion": "O 89%; stretches Ga–O antisymmetrically"}, {"frequency_cm-1": 645, "symmetry": "B2", "area_percent_of_strongest": 6, "kinetic_energy_and_motion": "O 98%; stretches Ga–O"}, {"frequency_cm-1": 649, "symmetry": "A1", "area_percent_of_strongest": 100, "kinetic_energy_and_motion": "O 97%; stretches Ga–O"}, {"frequency_cm-1": 677, "symmetry": "B2", "area_percent_of_strongest": 2, "kinetic_energy_and_motion": "O 95%; stretches Ga–O"}], "optical_modes_by_where_symmetry_allows_them": {"Raman": "13A2", "Raman and infrared": "16A1 + 12B1 + 16B2"}, "mean_electronic_permittivity": 3.88}, "structure": {"cell": {"a": 8.828, "b": 11.065, "c": 5.399}, "sites": [["Dy", "4a", 0, 0.1023, 0], ["Dy", "8b", 0.1929, 0.3948, 0.0479], ["Ga", "4a", 0, 0.3069, 0.5787], ["O", "4a", 0, 0.284, 0.2423], ["O", "4a", 0, 0.4611, 0.7208], ["O", "8b", 0.1603, 0.0163, 0.2748], ["O", "8b", 0.158, 0.2365, 0.7567]], "relaxed_in": "r²SCAN", "starting_structure": "a measured one from the Crystallography Open Database"}, "ground_state": {"method": "r²SCAN", "program": "our DFT code", "energy_above_hull_meV_per_atom": 0, "magnetic_order_without_4f_moments": "none"}, "notes_on_the_results": {"notes": ["In the vibration at 649 cm⁻¹, with the largest move of an atom taken as 0.1 Å, the first-order changes of length include +0.02 to +0.10 Å for Ga–O (1.83 to 1.87 Å long, and changing most at 1.86) and −0.07 to +0.01 Å for Dy–O (2.20 to 2.56 Å long, and changing most at 2.26).", "For the three strongest lines, the sites with at least 15% of the kinetic energy are: O4 (70%) and O2 (24%) in the A1 line at 649 cm⁻¹; O3 (49%) and O4 (45%) in the A2 line at 571 cm⁻¹; O1 (79%) in the A1 line at 365 cm⁻¹. An element's sites are numbered in the structure's order.", "Polar modes are given at their transverse frequencies, with only the Raman area that is scattered within about 15 cm⁻¹ of those. Their longitudinal and oblique waves scatter at other frequencies, up to 687 cm⁻¹, and are left out of the lines, the total and the shares.", "A separate calculation of its harmonic spectrum, by frozen waves, found no imaginary mode at its own wavevectors."]}, "run_times": {"this_property": ["Our DFT code, r²SCAN DFPT Γ-point phonons, permittivity and Born charges with their ground state (20 atoms, 48 k-points, 96-point k-mesh for the field's response in a reduced basis): 1.7 min on one H100 GPU.", "Our DFT code, r²SCAN DFPT Raman tensors and χ⁽²⁾ with their ground state (20 atoms, 3×3×3 k-mesh, 96-point k-mesh for the field's response in a reduced basis): 12 min on 16 vCPUs (AMD EPYC).", "Together these used 3.3 vCPU-hours and 1.7 min of an H100."]}}